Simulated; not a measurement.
{"formula": "Zr6CrTe2", "space_group": "P-62m", "property": "Bader charges", "method": {"name": "r²SCAN, with Bader's analysis of the density", "program": "our DFT code", "known_error": "In our tests on over 100 crystals, our DFT code's and VASP's mean charges of an element differed by 0.01 e in the median, and by about 0.3 e at most, in perchlorates, where our DFT code's match a calculation with all the electrons."}, "notes": ["Sites are numbered by element in the order of the structure's list, and are given only where an element's atoms differ by 0.05 e or more.", "A Bader charge is not an oxidation state: in a salt it's usually smaller, and in an alloy it also counts how the atoms share the space.", "Our own script averages the atoms' charges, and gives any maximum of the density on a bond between two like atoms of a non-metal or metalloid to those atoms.", "Electrons between the atoms, as in an electride, count as an atom's unless the density has a maximum there.", "The values leave out spin–orbit coupling.", "The remaining notes are on the crystal's structure and ground state.", "r²SCAN can give a metal moments that are too large, or that the real one lacks, and can choose the wrong order.", "r²SCAN puts the magnetic metals Cr, Fe and Co too low in energy beside many of their compounds, so this crystal's energy above the hull may be too high."], "structure": {"cell": {"a": 7.768, "c": 3.755}, "sites": [["Zr", "3f", 0.4065, 0, 0], ["Zr", "3g", 0.7561, 0, 0.5], ["Cr", "1a", 0, 0, 0], ["Te", "2d", "1/3", "2/3", 0.5]], "relaxed_in": "r²SCAN", "starting_structure": "a calculated one from the Alexandria database"}, "values": {"mean_charges_e": {"Zr": 0.84, "Cr": -1.64, "Te": -1.7}, "charges_of_unlike_sites_e": {"Zr1": 0.89, "Zr2": 0.79}, "mean_basin_volumes_Å3": {"Zr": 18.7, "Cr": 22.6, "Te": 30.6}}, "ground_state": {"method": "r²SCAN", "program": "our DFT code", "energy_above_hull_meV_per_atom": 25, "magnetic_order": "antiferromagnetic"}, "run_times": {"this_property": ["Our DFT code, r²SCAN single point with Bader charges (18 atoms, 312 k-points, spin-polarised): 2.4 min on 16 vCPUs (AMD EPYC)."]}}